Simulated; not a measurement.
{"material": "amorphous SiO₂/largely crystalline HfO₂ with an oxide layer of 50% P and 50% Y", "family": "dipole layers between amorphous silica and largely crystalline hafnia", "design": {"dopant": "P", "codopant": "Y", "share": 50}, "added_cations_1e14_per_cm2": {"P": 3.63, "Y": 3.63}, "method": "Learned potentials made this structure. NEP89 quenched the two films, and PET-MAD relaxed them, and then, with every mass set to 25 u, melted the middle of the stack at 5000 K, held it at 3200 K for 4.5 ps, cooled it to 1400 K in 9 ps and then to 100 K, and relaxed it. r²SCAN at 500 eV (PAW, Γ point, dipole correction) then relaxed it for up to 12 steps, towards 0.12 eV/Å. Atoms tagged 0 stayed where the potentials put them, and those tagged 2 moved as one body. A threshold shift is the vacuum step of a blank, which is the same stack with a layer of HfO₂, less this stack's. In trials with P alone, no chain of bonds joined the silica to the hafnia in 3 of 16 cells. The shift of such a cell is that of two separate faces with the oxide between them, and not of a bonded gate stack.", "check_against_measurements": "This method missed its check: for six elements, differences between mean shifts were 0.32 V off, where 0.25 was allowed and predicting no change gives 0.44. That supports a large change's direction, and not its size. The other quantities are unchecked. No measured shift was compared for P. Measured with Y alone, in other stacks: −0.14 V for 0.1 nm of its oxide, and −0.22 V for 0.7 nm (Zheng et al., IEEE Transactions on Electron Devices, 2022).", "limits": "There is no silicon channel, gate metal or fixed charge, and the layer was put at the interface by hand. The potentials have no explicit long-range electrostatics. PET-MAD's energies favour large dipoles more than r²SCAN's do, so it probably exaggerates differences between layers. The slab's free faces can set its gap.", "note": "This is one small glass. Its step scatters by about 0.8 V from glass to glass, so only the mean of many is a prediction. A state's shares are as the DFT code divides it among the atoms, and another division would give other shares.", "caution": "Some of these results are doubtful; see the notes after them.", "zero_of_the_shifts": "The blank only adds HfO₂ to HfO₂, which should shift nothing, yet its vacuum step lies 0.26 ± 0.05 V from that of the stack with no layer, for an unknown cause. So the zero of these shifts is unsure by about that much, and those from the blank were mostly more negative than the measured ones.", "threshold_shift_of_all_cells_V": {"mean": -0.352, "standard_error": 0.103, "cells": 126, "mean_from_the_stack_with_no_layer": -0.091}, "r2SCAN": {"vacuum_step_hafnia_less_silica_eV": 0.298, "slab_gap_eV": 2.957, "highest_filled_state_shares": {"O": 0.95, "Si": 0.0, "Hf": 0.05, "Y": 0.0, "P": 0.0}, "lowest_empty_state_shares": {"O": 0.54, "Si": 0.45, "Hf": 0.0, "Y": 0.01, "P": 0.0}, "threshold_shift_V": -1.978, "largest_force_left_eV_per_angstrom": 0.037, "dopants": {"P": {"effective_coordination_number": 3.87, "oxygen_bond_angstrom": 1.537, "share_of_its_oxygens_on_Si": 0.2, "share_of_its_oxygens_on_Hf": 0.47}, "Y": {"effective_coordination_number": 4.85, "oxygen_bond_angstrom": 2.24, "share_of_its_oxygens_on_Si": 0.5, "share_of_its_oxygens_on_Hf": 0.5}}, "Si_O_Si_bridges": 41, "oxygens_on_one_Si": 14, "O_O_bonds": 0}, "structure_from_the_learned_potentials": {"cell_angstrom": [10.5, 10.5, 30.0], "elements": "O O Si O O Si O Si Si O O O Si O O O O O O O O O O Si O O O O O Si Si O Si Si O O O O Si O O O O Si Si O Si Si Si O O Si Si O Si O O O Si O O O Si O Si O O Si O O O Si O O Hf O O O Hf O Hf O O O O O O Hf O O Hf O O O O O Hf O Hf O Hf O Hf O Hf Hf O Hf Hf Hf O Hf O O Hf O O Hf O Hf O Hf O O O O O O O O Hf Hf O Hf O O O O Hf O Hf O O O O O O O Y O P Y O P O P O Y O O O O P O O Y O O", "tags": "101110010000011110111100011001100101111000100010100000101101001000011010121221211211122112111121122211222212222121212122112212211112111222211212111111111111111111111111", "positions_angstrom": [[6.553, 6.275, 10.692], [4.267, 9.809, 8.885], [6.112, 2.855, 12.848], [3.444, 3.138, 15.187], [2.248, 1.604, 13.427], [1.011, 0.326, 6.838], [6.202, 9.382, 6.964], [6.477, 8.066, 13.166], [4.406, 6.244, 7.306], [1.91, 1.123, 5.736], [3.037, 5.492, 7.697], [6.726, 3.792, 5.277], [10.164, 8.204, 6.725], [1.254, 6.595, 10.0], [7.672, 7.55, 14.208], [6.57, 3.71, 9.922], [8.967, 4.033, 11.213], [7.624, 4.59, 7.695], [5.374, 6.905, 12.833], [8.66, 2.468, 15.986], [5.688, 4.368, 12.407], [2.194, 9.485, 10.729], [8.337, 10.475, 7.955], [10.288, 6.881, 9.266], [7.386, 8.302, 9.003], [2.071, 4.115, 9.495], [7.243, 8.474, 11.761], [5.408, 3.419, 7.558], [9.9, 5.67, 8.26], [4.201, 9.315, 14.802], [9.34, 7.427, 14.247], [10.489, 1.35, 7.543], [3.357, 1.663, 6.263], [2.221, 5.331, 10.611], [8.288, 2.269, 6.623], [1.581, 4.95, 12.008], [3.836, 5.732, 10.899], [2.462, 5.559, 16.977], [7.549, 7.54, 10.444], [9.252, 4.658, 5.773], [2.946, 2.609, 7.544], [0.332, 9.541, 6.112], [5.624, 9.182, 13.954], [2.288, 4.052, 7.872], [7.985, 3.82, 6.304], [8.599, 2.178, 9.259], [7.937, 3.017, 10.553], [4.647, 9.438, 7.344], [2.723, 9.835, 9.34], [0.233, 6.815, 6.09], [1.908, 10.267, 8.062], [6.268, 4.406, 8.548], [8.918, 1.454, 7.861], [4.84, 5.424, 5.94], [2.778, 3.938, 16.485], [10.433, 8.205, 8.339], [2.912, 8.771, 14.004], [4.755, 2.023, 13.113], [7.622, 9.087, 7.618], [9.114, 7.073, 10.363], [4.16, 0.255, 6.49], [5.475, 5.844, 8.515], [3.635, 1.816, 14.278], [4.175, 7.852, 7.096], [10.364, 5.351, 6.728], [8.543, 8.26, 6.565], [1.026, 4.237, 6.871], [5.31, 5.765, 11.666], [4.5, 8.469, 16.204], [4.233, 2.712, 5.346], [7.145, 2.202, 11.767], [5.255, 3.833, 5.962], [2.236, 2.757, 17.542], [6.628, 0.737, 24.663], [9.455, 4.233, 19.575], [6.631, 4.237, 24.673], [1.376, 0.735, 24.664], [0.062, 0.499, 21.072], [2.672, 9.478, 24.295], [10.131, 7.214, 12.851], [9.196, 7.681, 19.528], [9.398, 2.485, 22.904], [4.556, 2.365, 19.34], [0.184, 2.552, 19.067], [6.458, 1.259, 16.325], [9.069, 7.737, 24.716], [6.676, 5.984, 22.711], [9.42, 0.934, 19.552], [7.066, 7.707, 19.152], [6.673, 9.487, 22.706], [1.55, 5.952, 20.602], [10.041, 0.663, 17.599], [2.61, 4.405, 20.107], [2.492, 7.739, 19.878], [6.677, 2.494, 22.709], [6.484, 4.332, 18.744], [0.054, 2.55, 16.88], [1.424, 5.981, 22.711], [2.675, 2.481, 24.297], [6.628, 7.738, 24.665], [2.652, 2.467, 19.504], [0.082, 7.694, 21.098], [7.924, 9.484, 24.29], [4.144, 9.48, 22.904], [0.01, 0.735, 23.19], [7.925, 2.483, 24.294], [8.312, 5.845, 20.234], [7.925, 5.984, 24.296], [2.673, 5.979, 24.299], [0.01, 7.734, 23.19], [3.818, 7.731, 24.722], [6.321, 6.028, 20.409], [3.823, 4.229, 24.723], [0.129, 4.502, 21.098], [5.259, 7.731, 23.194], [0.235, 6.111, 18.98], [4.147, 5.982, 22.911], [10.136, 9.244, 16.857], [1.376, 7.731, 24.666], [0.013, 4.234, 23.194], [5.555, 4.291, 21.11], [1.432, 9.462, 20.542], [9.069, 0.732, 24.715], [9.396, 9.485, 22.898], [5.45, 7.75, 21.08], [3.817, 0.726, 24.717], [1.427, 2.491, 22.71], [2.484, 0.466, 19.896], [4.43, 4.101, 17.192], [0.089, 9.197, 18.982], [6.415, 9.421, 20.45], [5.264, 4.234, 23.198], [8.344, 9.615, 20.186], [6.231, 2.556, 20.339], [5.713, 0.696, 21.022], [4.149, 2.484, 22.91], [1.423, 9.482, 22.708], [9.072, 4.232, 24.717], [5.258, 0.732, 23.192], [8.34, 2.68, 20.247], [0.329, 5.856, 16.794], [1.38, 4.234, 24.672], [9.088, 7.554, 17.419], [9.397, 5.984, 22.907], [9.655, 4.341, 17.529], [7.412, 1.215, 18.633], [6.301, 5.71, 16.63], [0.675, 1.17, 15.347], [6.729, 7.831, 16.968], [7.976, 0.587, 14.349], [7.614, 1.751, 15.148], [10.189, 4.715, 12.84], [4.906, 6.183, 18.624], [5.516, 5.007, 17.731], [1.168, 7.878, 16.826], [0.726, 1.422, 13.822], [7.902, 9.817, 16.934], [1.23, 8.822, 12.758], [9.945, 8.768, 14.908], [9.744, 6.044, 15.04], [5.819, 9.921, 18.194], [10.452, 2.665, 13.464], [6.874, 0.321, 17.513], [0.309, 0.201, 13.015], [3.977, 0.431, 15.074], [3.113, 7.515, 17.726], [1.104, 4.064, 15.84], [6.848, 2.884, 14.353]]}, "structure_after_r2SCAN": {"cell_angstrom": [10.5, 10.5, 30.0], "elements": "O O Si O O Si O Si Si O O O Si O O O O O O O O O O Si O O O O O Si Si O Si Si O O O O Si O O O O Si Si O Si Si Si O O Si Si O Si O O O Si O O O Si O Si O O Si O O O Si O O Hf O O O Hf O Hf O O O O O O Hf O O Hf O O O O O Hf O Hf O Hf O Hf O Hf Hf O Hf Hf Hf O Hf O O Hf O O Hf O Hf O Hf O O O O O O O O Hf Hf O Hf O O O O Hf O Hf O O O O O O O Y O P Y O P O P O Y O O O O P O O Y O O", "tags": "101110010000011110111100011001100101111000100010100000101101001000011010121221211211122112111121122211222212222121212122112212211112111222211212111111111111111111111111", "positions_angstrom": [[6.549, 6.235, 10.665], [4.267, 9.809, 8.885], [6.047, 2.771, 12.685], [3.366, 3.061, 14.767], [2.208, 1.443, 13.052], [1.011, 0.326, 6.838], [6.202, 9.382, 6.964], [6.426, 8.058, 13.052], [4.406, 6.244, 7.306], [1.91, 1.123, 5.736], [3.037, 5.492, 7.697], [6.726, 3.792, 5.277], [10.164, 8.204, 6.725], [1.242, 6.591, 10.007], [7.594, 7.538, 14.124], [6.577, 3.706, 9.904], [8.939, 4.049, 11.211], [7.624, 4.59, 7.695], [5.355, 6.856, 12.782], [8.645, 2.308, 15.672], [5.616, 4.301, 12.314], [2.179, 9.344, 10.67], [8.337, 10.475, 7.955], [10.288, 6.881, 9.266], [7.386, 8.302, 9.003], [2.054, 4.111, 9.487], [7.22, 8.461, 11.684], [5.408, 3.419, 7.558], [9.9, 5.67, 8.26], [4.126, 9.247, 14.561], [9.25, 7.308, 14.028], [10.489, 1.35, 7.543], [3.357, 1.663, 6.263], [2.215, 5.323, 10.603], [8.288, 2.269, 6.623], [1.612, 4.954, 12.013], [3.827, 5.728, 10.833], [2.426, 5.441, 16.605], [7.537, 7.5, 10.407], [9.252, 4.658, 5.773], [2.946, 2.609, 7.544], [0.332, 9.541, 6.112], [5.552, 9.217, 13.721], [2.288, 4.052, 7.872], [7.985, 3.82, 6.304], [8.599, 2.178, 9.259], [7.948, 3.015, 10.534], [4.647, 9.438, 7.344], [2.725, 9.808, 9.331], [0.233, 6.815, 6.09], [1.908, 10.267, 8.062], [6.268, 4.406, 8.548], [8.918, 1.454, 7.861], [4.84, 5.424, 5.94], [2.739, 3.852, 16.078], [10.433, 8.205, 8.339], [2.867, 8.644, 13.771], [4.717, 1.873, 12.823], [7.622, 9.087, 7.618], [9.085, 7.046, 10.305], [4.16, 0.255, 6.49], [5.475, 5.844, 8.515], [3.556, 1.689, 13.95], [4.175, 7.852, 7.096], [10.364, 5.351, 6.728], [8.543, 8.26, 6.565], [1.026, 4.237, 6.871], [5.286, 5.726, 11.617], [4.481, 8.371, 15.915], [4.233, 2.712, 5.346], [7.128, 2.138, 11.654], [5.255, 3.833, 5.962], [2.2, 2.672, 17.13], [6.6, 0.61, 24.263], [9.431, 4.107, 19.204], [6.603, 4.109, 24.273], [1.349, 0.608, 24.263], [0.042, 0.368, 20.682], [2.644, 9.35, 23.894], [9.996, 7.011, 12.636], [9.18, 7.558, 19.159], [9.37, 2.357, 22.504], [4.504, 2.248, 18.934], [0.188, 2.432, 18.702], [6.425, 1.089, 15.996], [9.042, 7.609, 24.315], [6.648, 5.856, 22.311], [9.386, 0.836, 19.198], [7.067, 7.582, 18.798], [6.645, 9.359, 22.306], [1.534, 5.83, 20.229], [10.031, 0.553, 17.258], [2.585, 4.298, 19.679], [2.478, 7.612, 19.511], [6.649, 2.366, 22.309], [6.458, 4.17, 18.325], [0.053, 2.424, 16.526], [1.397, 5.854, 22.311], [2.647, 2.353, 23.897], [6.601, 7.61, 24.264], [2.604, 2.352, 19.101], [0.058, 7.569, 20.708], [7.896, 9.356, 23.889], [4.117, 9.352, 22.504], [-0.017, 0.607, 22.789], [7.897, 2.355, 23.893], [8.287, 5.706, 19.84], [7.897, 5.856, 23.896], [2.646, 5.851, 23.898], [-0.018, 7.606, 22.79], [3.79, 7.603, 24.321], [6.302, 5.898, 20.027], [3.795, 4.102, 24.323], [0.116, 4.378, 20.706], [5.231, 7.604, 22.793], [0.211, 5.991, 18.614], [4.119, 5.854, 22.51], [10.154, 9.14, 16.536], [1.349, 7.603, 24.266], [-0.014, 4.107, 22.794], [5.528, 4.166, 20.7], [1.417, 9.341, 20.16], [9.041, 0.604, 24.314], [9.368, 9.358, 22.498], [5.419, 7.617, 20.679], [3.789, 0.598, 24.316], [1.399, 2.363, 22.31], [2.432, 0.342, 19.464], [4.414, 4.001, 16.75], [0.086, 9.053, 18.604], [6.404, 9.295, 20.09], [5.236, 4.106, 22.797], [8.329, 9.501, 19.796], [6.186, 2.427, 19.93], [5.681, 0.57, 20.621], [4.122, 2.356, 22.51], [1.395, 9.354, 22.307], [9.045, 4.104, 24.317], [5.231, 0.604, 22.791], [8.318, 2.564, 19.867], [0.301, 5.763, 16.495], [1.352, 4.106, 24.272], [9.094, 7.429, 17.058], [9.369, 5.856, 22.507], [9.656, 4.201, 17.169], [7.37, 1.09, 18.284], [6.344, 5.556, 16.215], [0.682, 1.006, 15.003], [6.702, 7.68, 16.629], [7.926, 0.49, 14.001], [7.568, 1.61, 14.863], [10.234, 4.571, 12.874], [4.935, 6.076, 18.172], [5.526, 4.868, 17.3], [1.172, 7.759, 16.485], [0.697, 1.22, 13.471], [7.893, 9.676, 16.625], [1.14, 8.573, 12.585], [9.977, 8.635, 14.578], [9.619, 5.922, 14.816], [5.784, 9.78, 17.855], [10.399, 2.44, 13.103], [6.847, 0.165, 17.19], [0.281, -0.005, 12.685], [3.85, 0.352, 14.834], [3.112, 7.382, 17.388], [1.039, 3.988, 15.406], [6.756, 2.779, 14.18]]}, "notes_on_the_results": {"known_limit": "The melt's height was fixed by an assumed volume for each oxide, mostly near its crystal's, so the added thickness largely repeats that input, and says little about which volumes suit a glass. Also, the blank's own HfO₂ opens about two Si–O–Si bridges a cell, and leaves about four more oxygens on one Si, so a gain in bridges against the blank needn't mean that a layer makes any. "}, "run_times": ["melt and quench of 2 cells with the learned potential PET-MAD, 64 runs (168 atoms): 2,067 to 4,628 s each on 4 vCPUs (AMD EPYC, Intel Xeon).", "r²SCAN relaxation, 128 runs (168 atoms): 126 to 1,154 s each on 16 vCPUs (AMD EPYC, Intel Xeon).", "HSE06 single point, 4 runs (168 atoms): 426 to 1,003 s each on 16 vCPUs (AMD EPYC, Intel Xeon)."]}